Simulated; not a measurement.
{"material": "amorphous Nb₀.₆Hf₀.₄O₂.₃ on Si", "family": "amorphous insulators on silicon, germanium and other cubic channels", "design": {"channel": "Si", "host": "Nb", "guest": "Hf", "share": 0.4, "nitrogen": 0}, "what": "one cell of amorphous Nb₀.₆Hf₀.₄O₂.₃", "formula": "Hf12Nb18O69", "method": "Quenched from the melt with the learned potential PET-MAD, which also gave the vibrations, and relaxed with its cell in r²SCAN (our DFT code). The gap with vibrations is from one snapshot, so its difference from the gap at rest is noisy. A gap is at Γ. It passes over one filled level for every 20 anions, and up to as many empty ones that are spread over fewer than ten atoms. The number of empty levels that are passed over is 1 in r²SCAN, 1 in HSE06, and in dielectric-dependent PBE0 1 at rest and 0 in the snapshot. So those four gaps may not all end on the same level. With no empty level passed over in each, and the same filled ones, the gaps would be 3.31, 4.35, 5.10 and 4.93 eV. Our DFT code is version 0.2.0, and VASP is version 6.6.1, in our patched build r10. PET-MAD gives forces in two ways, as the gradient of its energy and by a quicker direct prediction, which needn't agree with it. This cell was quenched with the gradient, and the glasses in the method's own check against measurements with the direct forces. The optical permittivity is from r²SCAN in VASP.", "check_against_measurements": {"summary": "This method failed its check, against internal photoemission from one group on 12 channels and photoemission from seven groups on silicon. Between channels, a change in the insulator's conduction edge over the channel's valence edge was 0.68 eV off (root mean square), where 0.5 was allowed and predicting no change gives 0.70. A change of insulator was 0.69 eV off for electrons, against 0.64, and 0.87 for holes, against 0.92. Without silica, both were about twice as far off as predicting no change. Against internal photoemission, the conduction edges of insulators other than silica lay 0.5 eV too low on silicon, on average, and 0.5 eV too high on germanium. Barriers for holes were 0.7 eV too high on average, and Al₂O₃'s and HfO₂'s on silicon 0.9 to 2.3 eV too high. Nine of the alloy channels weren't compared, SiGe among them. The channel's gap, which the barrier for electrons subtracts, is unchecked, as are the density, the permittivity and the bonds.", "properties": {}}, "caveats": ["By our own rule, a cell is partly crystallised if its cations' strongest Bragg peak is over half a perfect crystal's. Glassy ones have 0.15 to 0.4 of it, and some lie between.", "The hybrid's gaps of these glasses can miss those of real films by about 2 eV either way. Silica's is 9.9 eV against a measured 8.9 (Afanas'ev and Stesmans, 2000)."], "quench_ps": 13.8, "partly_crystallised": false, "density_g_cm3": 5.53, "optical_permittivity_zz": 4.035, "gap_ev": {"r2scan": 3.436, "hse06": 4.476, "dielectric_dependent_pbe0": 5.222, "dielectric_dependent_pbe0_with_vibrations": 4.927}, "cations": {"Hf": {"anions_around": 6.0, "median_bond_angstrom": 2.089}, "Nb": {"anions_around": 5.444, "median_bond_angstrom": 1.947}}, "largest_force_left_ev_angstrom": 0.018, "structure_from_learned_potential": {"lattice_angstrom": [[11.396, 0.0, 0.0], [0.0, 11.396, 0.0], [0.0, 0.0, 11.396]], "sites_fractional": [["O", 0.4529, 0.418, 0.7394], ["Nb", 0.0593, 0.0024, 0.0093], ["O", 0.8416, 0.4441, 0.9239], ["O", 0.203, 0.576, 0.7452], ["Nb", 0.7002, 0.135, 0.4817], ["O", 0.2791, 0.7947, 0.8936], ["O", 0.706, 0.1828, 0.0073], ["Nb", 0.0564, 0.5053, 0.7129], ["O", 0.0394, 0.0162, 0.8508], ["O", 0.2841, 0.5571, 0.4879], ["Hf", 0.396, 0.9463, 0.967], ["O", 0.1613, 0.6666, 0.2108], ["O", 0.4811, 0.1601, 0.7532], ["O", 0.4978, 0.7952, 0.0007], ["O", 0.2489, 0.1744, 0.1817], ["Hf", 0.2831, 0.3889, 0.4127], ["Hf", 0.9698, 0.3262, 0.9902], ["Nb", 0.7461, 0.8817, 0.7123], ["O", 0.7339, 0.7573, 0.8134], ["Nb", 0.256, 0.2073, 0.0179], ["O", 0.522, 0.1371, 0.5355], ["O", 0.7751, 0.9999, 0.8325], ["O", 0.7179, 0.8401, 0.0639], ["Hf", 0.7036, 0.8321, 0.4094], ["O", 0.4103, 0.1414, 0.995], ["O", 0.3808, 0.9492, 0.7862], ["O", 0.2321, 0.2308, 0.8404], ["O", 0.5039, 0.8294, 0.2445], ["O", 0.8955, 0.018, 0.0413], ["O", 0.5366, 0.3584, 0.9746], ["O", 0.8657, 0.2905, 0.1319], ["O", 0.0484, 0.1638, 0.6541], ["Hf", 0.1517, 0.6371, 0.4019], ["O", 0.2321, 0.0271, 0.9899], ["O", 0.7054, 0.6229, 0.0351], ["O", 0.1035, 0.0085, 0.4246], ["O", 0.0716, 0.4226, 0.085], ["O", 0.8991, 0.5632, 0.2237], ["O", 0.663, 0.2822, 0.7686], ["O", 0.8512, 0.9465, 0.3749], ["Nb", 0.7316, 0.2194, 0.1831], ["Hf", 0.2059, 0.4894, 0.1557], ["Hf", 0.9836, 0.7547, 0.61], ["O", 0.9193, 0.6656, 0.9893], ["O", 0.9529, 0.6359, 0.7474], ["O", 0.8901, 0.236, 0.8392], ["Nb", 0.5762, 0.7371, 0.1257], ["O", 0.3123, 0.3623, 0.0529], ["Nb", 0.8527, 0.6859, 0.1514], ["Nb", 0.2117, 0.0873, 0.3221], ["O", 0.9116, 0.4047, 0.6551], ["O", 0.6755, 0.2909, 0.5373], ["O", 0.3004, 0.1233, 0.6188], ["O", 0.6023, 0.3183, 0.2048], ["O", 0.033, 0.7815, 0.4318], ["O", 0.3536, 0.4218, 0.2575], ["O", 0.718, 0.7324, 0.2608], ["Nb", 0.4173, 0.8493, 0.3931], ["Hf", 0.4806, 0.4168, 0.1234], ["O", 0.0533, 0.596, 0.5482], ["O", 0.919, 0.9042, 0.6895], ["O", 0.7892, 0.7878, 0.5609], ["Hf", 0.5618, 0.2027, 0.9097], ["O", 0.0547, 0.411, 0.842], ["O", 0.2148, 0.2262, 0.4088], ["O", 0.144, 0.4753, 0.3304], ["O", 0.0798, 0.1861, 0.0167], ["Hf", 0.5291, 0.2965, 0.6368], ["O", 0.5449, 0.7702, 0.4605], ["O", 0.3724, 0.8989, 0.5678], ["O", 0.3962, 0.6841, 0.6859], ["O", 0.1484, 0.8054, 0.6621], ["O", 0.3168, 0.8582, 0.1147], ["O", 0.2689, 0.5977, 0.0296], ["Nb", 0.8002, 0.3774, 0.7683], ["O", 0.419, 0.3793, 0.5227], ["Nb", 0.7273, 0.9967, 0.022], ["O", 0.0824, 0.837, 0.017], ["Nb", 0.2963, 0.8017, 0.7305], ["O", 0.7749, 0.189, 0.345], ["O", 0.631, 0.9892, 0.4204], ["O", 0.5964, 0.9381, 0.6678], ["O", 0.2897, 0.7587, 0.3825], ["O", 0.9534, 0.8057, 0.207], ["Nb", 0.1936, 0.2244, 0.6846], ["Nb", 0.9984, 0.9142, 0.3286], ["Nb", 0.2136, 0.7479, 0.0678], ["Hf", 0.3426, 0.515, 0.6547], ["O", 0.7968, 0.0824, 0.6023], ["Hf", 0.9187, 0.0865, 0.7456], ["O", 0.5702, 0.0089, 0.9495], ["O", 0.7253, 0.5261, 0.7649], ["O", 0.5102, 0.5872, 0.1463], ["O", 0.3503, 0.0049, 0.3478], ["O", 0.0888, 0.0067, 0.2082], ["Nb", 0.793, 0.6157, 0.8971], ["O", 0.1961, 0.3822, 0.6229], ["Nb", 0.45, 0.0278, 0.6415], ["O", 0.6967, 0.051, 0.1761]]}, "structure_after_r2scan": {"lattice_angstrom": [[11.522, 0.072, 0.041], [0.072, 11.381, 0.028], [0.041, 0.028, 11.262]], "sites_fractional": [["O", 0.4564, 0.423, 0.7378], ["Nb", 0.0599, 0.0014, 0.0134], ["O", 0.8428, 0.444, 0.923], ["O", 0.1985, 0.565, 0.7471], ["Nb", 0.7018, 0.1339, 0.4821], ["O", 0.2821, 0.7949, 0.8927], ["O", 0.7056, 0.1855, 0.0055], ["Nb", 0.0544, 0.5005, 0.709], ["O", 0.0416, 0.0156, 0.8517], ["O", 0.2816, 0.5565, 0.4864], ["Hf", 0.3977, 0.9484, 0.969], ["O", 0.1617, 0.6675, 0.2083], ["O", 0.4795, 0.1636, 0.7521], ["O", 0.4995, 0.7952, 0.0007], ["O", 0.2491, 0.1712, 0.1829], ["Hf", 0.277, 0.3871, 0.4143], ["Hf", 0.9684, 0.3242, 0.9904], ["Nb", 0.7467, 0.8832, 0.7122], ["O", 0.7363, 0.7584, 0.8148], ["Nb", 0.2545, 0.2059, 0.0156], ["O", 0.5243, 0.1382, 0.5334], ["O", 0.7768, 0.0004, 0.8347], ["O", 0.7171, 0.8425, 0.0635], ["Hf", 0.7019, 0.8325, 0.4108], ["O", 0.4091, 0.1409, 0.9942], ["O", 0.3842, 0.9516, 0.7878], ["O", 0.2307, 0.2284, 0.8358], ["O", 0.5056, 0.8292, 0.2446], ["O", 0.8968, 0.0177, 0.041], ["O", 0.5287, 0.3583, 0.9739], ["O", 0.863, 0.2922, 0.1324], ["O", 0.048, 0.1601, 0.6501], ["Hf", 0.1519, 0.6386, 0.3987], ["O", 0.2324, 0.0269, 0.9901], ["O", 0.71, 0.6248, 0.0365], ["O", 0.1027, 0.0069, 0.4274], ["O", 0.0685, 0.427, 0.0783], ["O", 0.9077, 0.5711, 0.2318], ["O", 0.661, 0.2844, 0.7698], ["O", 0.8508, 0.9494, 0.382], ["Nb", 0.7291, 0.2217, 0.182], ["Hf", 0.2021, 0.4876, 0.1527], ["Hf", 0.9862, 0.7548, 0.6124], ["O", 0.921, 0.665, 0.99], ["O", 0.9525, 0.6328, 0.7487], ["O", 0.8881, 0.2342, 0.839], ["Nb", 0.5801, 0.7358, 0.1249], ["O", 0.3075, 0.3597, 0.0511], ["Nb", 0.8568, 0.6895, 0.1533], ["Nb", 0.2104, 0.0869, 0.3246], ["O", 0.9091, 0.4021, 0.6506], ["O", 0.6768, 0.2904, 0.5382], ["O", 0.3015, 0.1205, 0.6159], ["O", 0.5982, 0.3185, 0.2046], ["O", 0.0337, 0.7827, 0.4326], ["O", 0.3493, 0.4193, 0.2571], ["O", 0.7187, 0.7327, 0.2616], ["Nb", 0.4175, 0.8483, 0.3921], ["Hf", 0.4764, 0.4185, 0.1249], ["O", 0.0529, 0.5954, 0.5471], ["O", 0.9195, 0.903, 0.691], ["O", 0.7891, 0.7887, 0.5625], ["Hf", 0.5608, 0.204, 0.9101], ["O", 0.052, 0.4005, 0.8358], ["O", 0.2094, 0.2241, 0.4141], ["O", 0.142, 0.4755, 0.3299], ["O", 0.0805, 0.1862, 0.018], ["Hf", 0.5293, 0.2995, 0.6348], ["O", 0.5454, 0.7725, 0.4635], ["O", 0.3743, 0.8989, 0.572], ["O", 0.3896, 0.6826, 0.6842], ["O", 0.1492, 0.8029, 0.663], ["O", 0.3178, 0.8585, 0.1181], ["O", 0.2782, 0.5945, 0.0321], ["Nb", 0.7993, 0.3756, 0.7661], ["O", 0.4134, 0.3753, 0.5223], ["Nb", 0.7289, 0.9984, 0.0201], ["O", 0.0873, 0.8364, 0.0196], ["Nb", 0.2982, 0.8072, 0.726], ["O", 0.7739, 0.1908, 0.3448], ["O", 0.6315, 0.9908, 0.4186], ["O", 0.5983, 0.9416, 0.6691], ["O", 0.2917, 0.7581, 0.3825], ["O", 0.951, 0.8126, 0.2072], ["Nb", 0.1911, 0.2209, 0.6791], ["Nb", 0.9958, 0.9178, 0.3311], ["Nb", 0.2213, 0.7474, 0.0642], ["Hf", 0.3393, 0.5136, 0.6545], ["O", 0.7967, 0.0807, 0.6051], ["Hf", 0.9213, 0.0843, 0.746], ["O", 0.5713, 0.0106, 0.9519], ["O", 0.7286, 0.527, 0.7631], ["O", 0.5157, 0.5861, 0.1471], ["O", 0.3491, 0.0046, 0.3519], ["O", 0.0866, 0.0106, 0.2093], ["Nb", 0.7973, 0.6148, 0.8961], ["O", 0.1927, 0.3785, 0.616], ["Nb", 0.4516, 0.0315, 0.6416], ["O", 0.6988, 0.0535, 0.1773]]}, "run_times": ["r²SCAN and HSE06 on the channel's crystal in our DFT code (8 atoms): 26 s on 16 vCPUs (Intel Xeon).", "melt and quench of the insulator on the channel with PET-MAD, 10 runs (213 atoms): 526 to 1,252 s each on 16 vCPUs (AMD EPYC, Intel Xeon).", "r²SCAN relaxation of the stack in our DFT code, 10 runs (213 atoms): 160 to 534 s each on 16 vCPUs (AMD EPYC, Intel Xeon).", "melt, quench and vibrations of the glass with PET-MAD, on its energy's gradient, 6 runs (99 atoms): 2,327 to 3,731 s each on 4 vCPUs (AMD EPYC, Intel Xeon).", "r²SCAN relaxation of the glass in our DFT code, 6 runs (99 atoms): 388 to 841 s each on 16 vCPUs (AMD EPYC, Intel Xeon).", "levels of the glass in our DFT code, once with HSE06 and twice with dielectric-dependent PBE0, 6 runs (99 atoms): 376 to 937 s each on 16 vCPUs (AMD EPYC, Intel Xeon)."]}